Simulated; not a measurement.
{"series": "Ru in place of W at the interfaces of WSi2 (C11b)", "what_changes": "the other material or the faces that meet", "about": "These values are gathered from the members' own records, and the series may have further members that aren't given here. A pair of members is compared in the methods that have both. The methods disagree on it if two put it in opposite orders, each by more than any stated margin, and it's otherwise too close to tell if one is within that margin. Signs are counted likewise. A percentage is null where the mean size is within the margin. Agreement between methods doesn't show that they're right.", "quantities": [{"quantity": "segregation energy, in eV: the guest's lowest form at the interface less its lowest in the bulk, so negative where it's bound", "methods_and_checks": ["r²SCAN relaxations, from a learned potential's search, with the other methods as single points on those structures, scaled to their own lattices. They're at 0 K, with one guest in a small periodic cell. A guest is kept to its named sort of site, in the bulk too, though it may prefer another. In our tests on 6 cases at interfaces, twice the area moved the lowest segregation energy by 0.04 eV on average (8% of the mean size, and at most 0.11 eV), and the change in the work of separation by 0.07 eV on average (8% of the mean size, and at most 0.18 eV). Harder searches on other potentials found a form over 0.05 eV lower, in the bulk or at the interface, in none of 20 random cases, and on the faces in 4 of 20. None of those tests had a compound wire or SiO2. The perfect crystal's energy, from which a segregation energy counts, is corrected to a cell of 432 sites, by a method's own change there, or else by that of r²SCAN (or RPBE, for RPBE+D4). In MoSi2 and WSi2 a defect's energy can converge slowly with the cell's size. So a weak binding's sign may differ at a lower coverage. Too few measurements could be compared to pass or fail our segregation energies at interfaces. Against the only one, a loosely measured enthalpy at Al's interface with Al₂O₃, r²SCAN bound the guest too weakly, by 57% of the measured size."], "members": [{"member": "coincidence interface of tetragonal WSi2(110) with N-terminated TiN(111)", "r²SCAN": -1.49, "PBEsol": -1.38, "RPBE": -1.33}, {"member": "coincidence interface of tetragonal WSi2(110) with Si-terminated 3C-SiC(111)", "r²SCAN": -2.21, "PBEsol": -2.01, "RPBE": -1.89}, {"member": "coincidence interface of tetragonal WSi2(110) with Ti-terminated TiN(111)", "r²SCAN": -1.24, "PBEsol": -1.21, "RPBE": -1.19}, {"member": "coincidence interface of tetragonal WSi2(110) with Ta-terminated WC-type TaN(0001)", "r²SCAN": -1.65, "PBEsol": -1.6, "RPBE": -1.55}], "agreement": {"margin": 0.05, "all methods": {"on_each_member's_sign": {"agree": 4, "disagree": 0}, "on_each_pair's_order": {"agree": 6, "disagree": 0}}, "PBEsol against r²SCAN": {"on_each_member's_sign": {"agree": 4, "disagree": 0}, "on_each_pair's_order": {"agree": 6, "disagree": 0}, "mean_difference": 0.0975, "mean_absolute_difference_as_percent_of_the_mean_size": 5.9, "mean_absolute_difference_in_changes_between_members_as_percent_of_their_mean_size": 18.6}, "RPBE against r²SCAN": {"on_each_member's_sign": {"agree": 4, "disagree": 0}, "on_each_pair's_order": {"agree": 6, "disagree": 0}, "mean_difference": 0.157, "mean_absolute_difference_as_percent_of_the_mean_size": 9.6, "mean_absolute_difference_in_changes_between_members_as_percent_of_their_mean_size": 28.3}}}, {"quantity": "change in the ideal work of separation, in eV for each guest, when the interface is parted into two free faces, with the guest on the face of the wire", "methods_and_checks": ["r²SCAN relaxations, from a learned potential's search, with the other methods as single points on those structures, scaled to their own lattices. They're at 0 K, with one guest in a small periodic cell. A guest is kept to its named sort of site, in the bulk too, though it may prefer another. In our tests on 6 cases at interfaces, twice the area moved the lowest segregation energy by 0.04 eV on average (8% of the mean size, and at most 0.11 eV), and the change in the work of separation by 0.07 eV on average (8% of the mean size, and at most 0.18 eV). Harder searches on other potentials found a form over 0.05 eV lower, in the bulk or at the interface, in none of 20 random cases, and on the faces in 4 of 20. None of those tests had a compound wire or SiO2. This sort missed its lab check, of the sign of a guest's effect on adhesion. With the guest in the lowest form that counted on either face, r²SCAN (in some cases r²SCAN+rVV10) had the right sign in 12 of 13 cases where it lowers a measured adhesion, and in 6 of 11 where it raises one (3 of 11 before we found values on oxides' faces unsound, and stopped counting them). With the guest kept on the wire's face those were 9 of 13 and 9 of 11. Most of the measurements are loose, and a bare face can be far more reactive than a real one."], "members": [{"member": "coincidence interface of tetragonal WSi2(110) with N-terminated TiN(111)", "note": "So its faces are metastable, and the value of a guest that disturbs them is unsure by up to about 0.8 eV.", "r²SCAN": -0.25, "PBEsol": -0.28, "RPBE": -0.31}, {"member": "coincidence interface of tetragonal WSi2(110) with Si-terminated 3C-SiC(111)", "note": "In r²SCAN, PBEsol and RPBE, on the faces, the cell without the guest is magnetic, and the guest can change its moments. ", "r²SCAN": -0.02, "PBEsol": -0.11, "RPBE": -0.15}, {"member": "coincidence interface of tetragonal WSi2(110) with Ti-terminated TiN(111)", "note": "In r²SCAN, PBEsol and RPBE, on the faces, the cell without the guest is magnetic, and the guest can change its moments. The clean WSi2 parts more easily within itself, so this isn't where the joint would break, and its own atoms may also gain by staying on the other face.", "r²SCAN": -1.0, "PBEsol": -0.92, "RPBE": -0.87}, {"member": "coincidence interface of tetragonal WSi2(110) with Ta-terminated WC-type TaN(0001)", "note": "In r²SCAN, on the faces, the cell without the guest is magnetic, which may be an artefact. The clean WSi2 parts more easily within itself, so this isn't where the joint would break, and its own atoms may also gain by staying on the other face.", "r²SCAN": -0.59, "PBEsol": -0.53, "RPBE": -0.5}], "agreement": {"margin": 0.05, "all methods": {"on_each_member's_sign": {"agree": 3, "disagree": 0, "too_close_to_tell": 1}, "on_each_pair's_order": {"agree": 6, "disagree": 0}}, "PBEsol against r²SCAN": {"on_each_member's_sign": {"agree": 3, "disagree": 0, "too_close_to_tell": 1}, "on_each_pair's_order": {"agree": 6, "disagree": 0}, "mean_difference": 0.005, "mean_absolute_difference_as_percent_of_the_mean_size": 14.0, "mean_absolute_difference_in_changes_between_members_as_percent_of_their_mean_size": 18.3}, "RPBE against r²SCAN": {"on_each_member's_sign": {"agree": 3, "disagree": 0, "too_close_to_tell": 1}, "on_each_pair's_order": {"agree": 6, "disagree": 0}, "mean_difference": 0.0075, "mean_absolute_difference_as_percent_of_the_mean_size": 22.0, "mean_absolute_difference_in_changes_between_members_as_percent_of_their_mean_size": 28.4}}}, {"quantity": "change in the ideal work of separation, in eV for each guest, when the interface is parted into two free faces, with the guest on the face of the other material", "methods_and_checks": ["r²SCAN relaxations, from a learned potential's search, with the other methods as single points on those structures, scaled to their own lattices. They're at 0 K, with one guest in a small periodic cell. A guest is kept to its named sort of site, in the bulk too, though it may prefer another. In our tests on 6 cases at interfaces, twice the area moved the lowest segregation energy by 0.04 eV on average (8% of the mean size, and at most 0.11 eV), and the change in the work of separation by 0.07 eV on average (8% of the mean size, and at most 0.18 eV). Harder searches on other potentials found a form over 0.05 eV lower, in the bulk or at the interface, in none of 20 random cases, and on the faces in 4 of 20. None of those tests had a compound wire or SiO2. This sort missed its lab check, of the sign of a guest's effect on adhesion. With the guest in the lowest form that counted on either face, r²SCAN (in some cases r²SCAN+rVV10) had the right sign in 12 of 13 cases where it lowers a measured adhesion, and in 6 of 11 where it raises one (3 of 11 before we found values on oxides' faces unsound, and stopped counting them). With the guest kept on the wire's face those were 9 of 13 and 9 of 11. Most of the measurements are loose, and a bare face can be far more reactive than a real one."], "members": [{"member": "coincidence interface of tetragonal WSi2(110) with Si-terminated 3C-SiC(111)", "note": "In r²SCAN, PBEsol and RPBE, on the faces, the cell without the guest is magnetic, and the guest can change its moments. ", "r²SCAN": 2.98, "PBEsol": 2.92, "RPBE": 2.38}, {"member": "coincidence interface of tetragonal WSi2(110) with Ti-terminated TiN(111)", "note": "In r²SCAN, PBEsol and RPBE, on the faces, the cell without the guest is magnetic, and the guest can change its moments. The clean WSi2 parts more easily within itself, so this isn't where the joint would break, and its own atoms may also gain by staying on the other face.", "r²SCAN": 2.27, "PBEsol": 2.37, "RPBE": 1.92}, {"member": "coincidence interface of tetragonal WSi2(110) with Ta-terminated WC-type TaN(0001)", "note": "In r²SCAN, on the faces, the cell without the guest is magnetic, which may be an artefact. The clean WSi2 parts more easily within itself, so this isn't where the joint would break, and its own atoms may also gain by staying on the other face.", "r²SCAN": 1.79, "PBEsol": 2.08, "RPBE": 1.48}], "agreement": {"margin": 0.05, "all methods": {"on_each_member's_sign": {"agree": 3, "disagree": 0}, "on_each_pair's_order": {"agree": 3, "disagree": 0}}, "PBEsol against r²SCAN": {"on_each_member's_sign": {"agree": 3, "disagree": 0}, "on_each_pair's_order": {"agree": 3, "disagree": 0}, "mean_difference": 0.11, "mean_absolute_difference_as_percent_of_the_mean_size": 6.4, "mean_absolute_difference_in_changes_between_members_as_percent_of_their_mean_size": 29.4}, "RPBE against r²SCAN": {"on_each_member's_sign": {"agree": 3, "disagree": 0}, "on_each_pair's_order": {"agree": 3, "disagree": 0}, "mean_difference": -0.42, "mean_absolute_difference_as_percent_of_the_mean_size": 17.9, "mean_absolute_difference_in_changes_between_members_as_percent_of_their_mean_size": 24.4}}}]}